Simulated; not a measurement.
{"material": "amorphous SiO₂/largely crystalline HfO₂ with an oxide layer of 50% Mg and 50% U", "family": "dipole layers between amorphous silica and largely crystalline hafnia", "design": {"dopant": "U", "codopant": "Mg", "share": 50}, "added_cations_1e14_per_cm2": {"Mg": 3.63, "U": 3.63}, "method": "Learned potentials made this structure. NEP89 quenched the two films, and PET-MAD relaxed them, and then, with every mass set to 25 u, melted the middle of the stack at 5000 K, held it at 3200 K for 4.5 ps, cooled it to 1400 K in 9 ps and then to 100 K, and relaxed it. r²SCAN at 500 eV (PAW, Γ point, dipole correction) then relaxed it for up to 12 steps, towards 0.12 eV/Å. Atoms tagged 0 stayed where the potentials put them, and those tagged 2 moved as one body. The undoped stacks' and crystalline oxides' values were calculated beforehand in the DFT code, with the same PAW files. A threshold shift is the vacuum step of a blank, which is the same stack with a layer of HfO₂, less this stack's.", "check_against_measurements": "This method missed its check: for six elements, differences between mean shifts were 0.32 V off, where 0.25 was allowed and predicting no change gives 0.44. That supports a large change's direction, and not its size. The other quantities are unchecked. No measured shift was compared for U.", "limits": "There is no silicon channel, gate metal or fixed charge, and the layer was put at the interface by hand. The potentials have no explicit long-range electrostatics. PET-MAD's energies favour large dipoles more than r²SCAN's do, so it probably exaggerates differences between layers. The slab's free faces can set its gap. The melt's height is fixed by an assumed volume for each oxide, which the added thickness mostly repeats.", "note": "This is one small glass. Its step scatters from glass to glass by 0.6 to 1.2 V, depending on the layer, so only the mean of many is a prediction. A state's shares are as the DFT code divides it among the atoms, and another division would give other shares.", "zero_of_the_shifts": "The blank only adds HfO₂ to HfO₂, which should shift nothing, yet its vacuum step lies 0.26 ± 0.05 V from that of the stack with no layer, for an unknown cause. So the zero of these shifts is unsure by about that much, and those from the blank were mostly more negative than the measured ones.", "threshold_shift_of_all_cells_V": {"mean": -0.366, "standard_error": 0.068, "cells": 126, "mean_from_the_stack_with_no_layer": -0.092}, "r2SCAN": {"vacuum_step_hafnia_less_silica_eV": -1.712, "slab_gap_eV": 1.841, "highest_filled_state_shares": {"O": 0.94, "Si": 0.04, "Hf": 0.0, "Mg": 0.01, "U": 0.0}, "lowest_empty_state_shares": {"O": 0.12, "Si": 0.0, "Hf": 0.01, "Mg": 0.0, "U": 0.87}, "threshold_shift_V": 0.093, "largest_force_left_eV_per_angstrom": 0.106, "dopants": {"Mg": {"effective_coordination_number": 4.17, "oxygen_bond_angstrom": 2.028, "share_of_its_oxygens_on_Si": 0.28, "share_of_its_oxygens_on_Hf": 0.67}, "U": {"effective_coordination_number": 3.74, "oxygen_bond_angstrom": 1.961, "share_of_its_oxygens_on_Si": 0.2, "share_of_its_oxygens_on_Hf": 0.33}}, "Si_O_Si_bridges": 43, "oxygens_on_one_Si": 10, "O_O_bonds": 0}, "structure_from_the_learned_potentials": {"cell_angstrom": [10.5, 10.5, 30.0], "elements": "O O O O O O Si Si O Si Si O Si Si O O O Si O O O O O Si O Si O O O O O O Si O O Si Si Si O Si O O O O Si O O O Si O O Si Si Si O Si O O O Si O Si O O O Si O O O Si O O O Hf O Hf O O Hf O O O O O Hf Hf O O O O O O Hf O Hf O O O O Hf O O O O O O Hf Hf Hf Hf O O Hf O O O Hf Hf O O O Hf O O O Hf Hf Hf O Hf O O O Hf Hf O O Hf O O O O O Hf O Mg O O O U O Mg O Mg O Mg O U O O O O U U O O O O", "tags": "010010110101110000001111100001100101110110010101000011100010001111111111211221122212122212112112111122211112121122222122212122222121121112112111111111111111111111111111", "positions_angstrom": [[6.141, 8.973, 7.702], [0.076, 7.379, 15.228], [9.391, 1.949, 9.462], [10.166, 5.298, 6.656], [0.758, 7.66, 10.251], [6.963, 2.756, 8.815], [8.342, 3.2, 9.569], [1.016, 7.909, 14.056], [1.742, 6.793, 5.884], [4.702, 8.732, 10.798], [8.683, 5.002, 7.262], [9.029, 0.743, 11.555], [3.086, 5.614, 13.823], [5.61, 6.917, 14.125], [5.403, 3.307, 6.857], [3.148, 7.397, 8.061], [1.824, 9.548, 8.385], [3.17, 6.574, 6.656], [3.683, 3.306, 8.835], [4.172, 9.455, 9.452], [4.04, 9.724, 11.921], [6.914, 7.214, 13.193], [6.196, 0.207, 14.495], [3.37, 3.279, 10.429], [4.264, 7.148, 10.635], [0.199, 6.823, 6.406], [8.494, 9.266, 6.978], [4.538, 7.1, 5.928], [6.724, 8.22, 5.407], [3.666, 1.854, 11.164], [1.798, 9.27, 14.425], [7.877, 6.436, 7.041], [0.592, 8.653, 8.972], [1.811, 3.708, 10.686], [10.077, 9.801, 9.456], [9.058, 0.431, 9.94], [10.332, 7.149, 11.481], [8.965, 2.298, 12.186], [7.638, 0.006, 9.216], [7.172, 7.311, 11.594], [2.122, 6.847, 13.645], [3.407, 5.007, 6.908], [8.854, 4.558, 8.836], [0.226, 5.585, 11.81], [5.357, 8.448, 6.345], [6.048, 5.95, 15.352], [4.016, 9.436, 6.687], [3.096, 0.97, 13.688], [8.147, 7.855, 6.196], [7.968, 3.675, 6.577], [6.979, 1.038, 6.869], [7.304, 10.127, 7.69], [3.072, 0.575, 12.037], [5.083, 5.75, 10.327], [6.32, 8.611, 11.051], [4.506, 4.257, 7.824], [0.11, 7.644, 7.808], [5.345, 5.358, 8.737], [6.573, 5.973, 10.901], [3.329, 9.028, 8.136], [9.567, 7.525, 5.428], [6.842, 2.643, 7.205], [10.471, 2.968, 12.456], [8.423, 6.808, 16.52], [9.958, 8.92, 17.238], [9.33, 8.062, 16.033], [4.32, 4.482, 10.996], [0.11, 8.138, 12.736], [9.022, 4.643, 14.798], [1.006, 4.17, 12.012], [8.74, 7.347, 11.195], [1.523, 0.324, 11.832], [10.39, 3.566, 24.591], [3.658, 9.684, 15.345], [8.379, 8.394, 19.491], [10.389, 10.256, 23.066], [5.139, 9.138, 22.778], [4.426, 5.613, 18.683], [3.274, 3.947, 19.088], [5.138, 6.416, 22.579], [5.14, 3.886, 22.769], [6.887, 3.566, 24.589], [3.407, 10.46, 20.932], [8.639, 9.141, 22.773], [5.016, 1.276, 20.488], [6.889, 5.004, 23.059], [10.391, 6.372, 24.531], [10.387, 1.122, 24.543], [6.929, 0.328, 20.697], [1.638, 9.136, 22.774], [8.382, 2.962, 19.7], [4.076, 3.374, 17.192], [1.638, 7.664, 24.163], [9.879, 3.008, 17.366], [5.652, 1.727, 17.39], [8.64, 3.891, 22.777], [4.312, 1.019, 16.067], [6.624, 4.819, 17.55], [10.361, 5.21, 20.966], [4.939, 6.591, 20.382], [5.146, 1.165, 22.582], [8.639, 6.418, 22.576], [3.386, 8.812, 24.593], [4.791, 0.319, 18.758], [3.296, 7.737, 20.681], [10.425, 10.4, 20.962], [10.286, 3.913, 19.346], [1.639, 2.417, 24.168], [8.735, 6.648, 20.408], [5.138, 7.665, 24.166], [1.764, 0.314, 16.41], [1.662, 10.429, 18.974], [10.391, 5.002, 23.06], [3.389, 6.369, 24.535], [1.643, 6.413, 22.577], [10.387, 8.813, 24.59], [3.389, 10.25, 23.065], [10.447, 9.106, 19.16], [6.888, 6.372, 24.534], [6.889, 8.814, 24.592], [8.64, 1.171, 22.582], [1.672, 1.276, 20.467], [1.641, 3.884, 22.773], [6.828, 5.614, 20.773], [3.39, 3.563, 24.59], [3.39, 5.002, 23.06], [8.638, 7.668, 24.161], [5.14, 2.418, 24.164], [3.391, 1.121, 24.534], [8.836, 1.233, 20.453], [1.635, 1.164, 22.585], [3.378, 5.162, 20.921], [8.474, 9.072, 15.078], [6.889, 10.256, 23.067], [1.641, 6.566, 20.402], [0.05, 2.47, 20.776], [4.82, 8.244, 14.607], [8.639, 2.418, 24.168], [7.1, 2.608, 16.176], [7.001, 0.203, 17.237], [6.893, 1.124, 24.542], [1.569, 2.558, 18.702], [5.619, 2.784, 19.261], [3.388, 9.107, 19.047], [10.463, 7.69, 20.688], [6.812, 9.472, 18.855], [8.181, 3.326, 11.178], [9.597, 0.594, 18.662], [5.367, 8.246, 19.368], [0.486, 1.426, 17.111], [1.557, 5.051, 18.992], [0.905, 0.402, 13.663], [2.247, 4.332, 13.141], [4.746, 5.348, 16.739], [3.303, 5.113, 15.341], [7.02, 4.226, 19.365], [8.183, 2.065, 13.55], [7.9, 4.789, 16.171], [1.636, 7.922, 18.856], [8.907, 5.381, 18.869], [3.339, 2.505, 20.544], [4.99, 3.12, 14.276], [3.407, 2.804, 15.01], [7.85, 0.612, 15.108], [1.621, 2.74, 15.572], [3.621, 8.866, 17.075], [9.891, 0.884, 15.218], [4.53, 6.034, 13.233]]}, "structure_after_r2SCAN": {"cell_angstrom": [10.5, 10.5, 30.0], "elements": "O O O O O O Si Si O Si Si O Si Si O O O Si O O O O O Si O Si O O O O O O Si O O Si Si Si O Si O O O O Si O O O Si O O Si Si Si O Si O O O Si O Si O O O Si O O O Si O O O Hf O Hf O O Hf O O O O O Hf Hf O O O O O O Hf O Hf O O O O Hf O O O O O O Hf Hf Hf Hf O O Hf O O O Hf Hf O O O Hf O O O Hf Hf Hf O Hf O O O Hf Hf O O Hf O O O O O Hf O Mg O O O U O Mg O Mg O Mg O U O O O O U U O O O O", "tags": "010010110101110000001111100001100101110110010101000011100010001111111111211221122212122212112112111122211112121122222122212122222121121112112111111111111111111111111111", "positions_angstrom": [[6.141, 8.973, 7.702], [0.253, 7.332, 15.232], [9.391, 1.949, 9.462], [10.166, 5.298, 6.656], [0.794, 7.663, 10.248], [6.963, 2.756, 8.815], [8.342, 3.198, 9.576], [1.166, 7.867, 14.035], [1.742, 6.793, 5.884], [4.746, 8.726, 10.785], [8.683, 5.002, 7.262], [9.044, 0.729, 11.545], [3.194, 5.56, 13.817], [5.736, 6.816, 14.12], [5.403, 3.307, 6.857], [3.148, 7.397, 8.061], [1.824, 9.548, 8.385], [3.17, 6.574, 6.656], [3.683, 3.306, 8.835], [4.172, 9.455, 9.452], [4.108, 9.722, 11.923], [7.003, 7.177, 13.173], [6.32, 0.097, 14.522], [3.407, 3.269, 10.431], [4.299, 7.142, 10.642], [0.199, 6.823, 6.406], [8.494, 9.266, 6.978], [4.538, 7.1, 5.928], [6.724, 8.22, 5.407], [3.721, 1.842, 11.155], [1.966, 9.214, 14.425], [7.877, 6.436, 7.041], [0.592, 8.653, 8.972], [1.85, 3.684, 10.704], [10.077, 9.801, 9.456], [9.059, 0.43, 9.932], [10.393, 7.137, 11.488], [9.006, 2.274, 12.186], [7.638, 0.006, 9.216], [7.228, 7.292, 11.572], [2.262, 6.81, 13.591], [3.407, 5.007, 6.908], [8.854, 4.558, 8.836], [0.297, 5.577, 11.822], [5.357, 8.448, 6.345], [6.222, 5.84, 15.332], [4.016, 9.436, 6.687], [3.194, 0.968, 13.694], [8.147, 7.855, 6.196], [7.968, 3.675, 6.577], [6.979, 1.038, 6.869], [7.304, 10.127, 7.69], [3.139, 0.57, 12.038], [5.113, 5.744, 10.327], [6.366, 8.591, 11.034], [4.506, 4.257, 7.824], [0.11, 7.644, 7.808], [5.345, 5.358, 8.737], [6.614, 5.961, 10.88], [3.329, 9.028, 8.136], [9.567, 7.525, 5.428], [6.842, 2.643, 7.205], [10.497, 2.97, 12.458], [8.582, 6.762, 16.498], [10.124, 8.862, 17.24], [9.501, 8.012, 16.024], [4.354, 4.473, 10.997], [0.211, 8.106, 12.753], [9.164, 4.635, 14.804], [1.056, 4.152, 12.031], [8.803, 7.336, 11.201], [1.585, 0.323, 11.88], [10.574, 3.502, 24.597], [3.842, 9.635, 15.322], [8.548, 8.328, 19.503], [10.572, 10.193, 23.072], [5.323, 9.074, 22.784], [4.594, 5.567, 18.688], [3.441, 3.896, 19.108], [5.322, 6.352, 22.585], [5.323, 3.823, 22.775], [7.071, 3.503, 24.595], [3.581, 10.399, 20.924], [8.822, 9.078, 22.779], [5.187, 1.218, 20.498], [7.072, 4.941, 23.065], [10.575, 6.309, 24.537], [10.57, 1.059, 24.549], [7.103, 0.274, 20.696], [1.822, 9.073, 22.78], [8.546, 2.905, 19.74], [4.241, 3.333, 17.2], [1.822, 7.6, 24.169], [10.003, 2.966, 17.381], [5.771, 1.701, 17.403], [8.823, 3.828, 22.783], [4.457, 0.985, 16.076], [6.782, 4.732, 17.55], [10.532, 5.151, 20.966], [5.114, 6.541, 20.384], [5.33, 1.102, 22.588], [8.822, 6.355, 22.582], [3.57, 8.749, 24.599], [4.962, 0.278, 18.759], [3.474, 7.68, 20.688], [10.61, 10.341, 20.958], [10.461, 3.846, 19.35], [1.822, 2.354, 24.174], [8.911, 6.576, 20.408], [5.322, 7.602, 24.172], [1.937, 0.322, 16.363], [1.822, 10.383, 18.94], [10.575, 4.939, 23.066], [3.573, 6.306, 24.541], [1.827, 6.35, 22.583], [10.571, 8.75, 24.596], [3.572, 10.187, 23.071], [10.618, 9.034, 19.166], [7.072, 6.309, 24.54], [7.073, 8.751, 24.598], [8.824, 1.107, 22.588], [1.843, 1.212, 20.466], [1.824, 3.821, 22.779], [7.005, 5.565, 20.776], [3.574, 3.5, 24.596], [3.574, 4.939, 23.066], [8.822, 7.605, 24.167], [5.324, 2.355, 24.17], [3.575, 1.058, 24.54], [9.006, 1.176, 20.467], [1.819, 1.1, 22.591], [3.567, 5.103, 20.924], [8.642, 9.032, 15.079], [7.073, 10.193, 23.073], [1.818, 6.51, 20.412], [0.226, 2.408, 20.782], [4.942, 8.124, 14.646], [8.823, 2.355, 24.174], [7.228, 2.522, 16.168], [7.144, 0.154, 17.22], [7.077, 1.06, 24.548], [1.72, 2.501, 18.698], [5.783, 2.737, 19.278], [3.561, 9.054, 19.052], [10.638, 7.627, 20.688], [6.987, 9.404, 18.848], [8.193, 3.302, 11.194], [9.747, 0.538, 18.666], [5.535, 8.19, 19.356], [0.624, 1.364, 17.125], [1.732, 4.993, 19.01], [1.04, 0.356, 13.733], [2.31, 4.285, 13.165], [4.893, 5.305, 16.736], [3.416, 5.086, 15.346], [7.194, 4.168, 19.376], [8.272, 1.985, 13.579], [8.077, 4.74, 16.194], [1.815, 7.867, 18.866], [9.074, 5.316, 18.857], [3.506, 2.442, 20.544], [5.063, 3.084, 14.299], [3.492, 2.767, 15.054], [7.969, 0.558, 15.157], [1.711, 2.754, 15.654], [3.767, 8.874, 17.07], [10.054, 0.835, 15.252], [4.654, 5.937, 13.234]]}, "run_times": ["melt and quench of 2 cells with the learned potential PET-MAD, 64 runs (168 atoms): 2,465 to 4,937 s each on 4 vCPUs (AMD EPYC, Intel Xeon).", "r²SCAN relaxation, 128 runs (168 atoms): 427 to 2,432 s each on 16 vCPUs (AMD EPYC, Intel Xeon).", "HSE06 single point, 4 runs (168 atoms): 837 to 1,033 s each on 16 vCPUs (AMD EPYC)."]}